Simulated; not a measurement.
{"formula": "YMgInAl", "space_group": "Pmmm", "property": "plasma frequency and Fermi velocity", "method": {"name": "r²SCAN", "program": "The DFT code and BoltzTraP2 26.3.1", "known_error": "In our tests on 28 metals, its plasma frequencies missed the measured ones by 13% in the median and were mostly too high, most of all in the magnets Fe and FeSn, at 1.7 and 2.6 times the measured."}, "notes": ["BoltzTraP2 interpolated the bands from 389 irreducible k-points. The sums over the Fermi surface are at 300 K, without spin–orbit coupling. The plasma frequency is Drude's, unscreened. All electrons are taken to have one mean free path λ, which isn't calculated. Correlations that make electrons heavier are left out."], "values": {"plasma_frequency_eV": 5.03, "rms_fermi_velocity_1e5_m_per_s": 8.62, "resistivity_times_mean_free_path_1e-16_ohm_m2": 17.5, "lowest_plasma_frequency_eV": 4.89, "highest_plasma_frequency_eV": 5.11, "resistivity_times_mean_free_path_along_best_axis_1e-16_ohm_m2": 16.9, "resistivity_times_mean_free_path_along_worst_axis_1e-16_ohm_m2": 18.0}, "structure": {"cell": {"a": 4.414, "b": 4.461, "c": 4.542}, "sites": [["Y", "1a", 0, 0, 0], ["Mg", "1g", 0, 0.5, 0.5], ["In", "1d", 0.5, 0, 0.5], ["Al", "1f", 0.5, 0.5, 0]], "relaxed_in": "r²SCAN", "starting_structure": "a calculated one from the Alexandria database"}, "ground_state": {"method": "r²SCAN", "program": "dft", "energy_above_hull_meV_per_atom": 51, "magnetic_order": "none"}, "notes_on_the_results": {"notes": ["The plasma frequency is 5.11 eV along b, 5.08 along a and 4.89 along c, with a root mean square of 5.03. On their own k-mesh, these sums have 0.29 states per eV and atom at the Fermi level.", "The resistivity times λ is 16.9 × 10⁻¹⁶ Ω m² along a, 17.5 along b and 18.0 along c, with a harmonic mean of 17.5."]}, "run_times": {"this_property": ["r²SCAN single point with band energies, 3 runs (4 atoms, 490 k-points): from 7 s (bands at 150 k-points) to 10 s (bands at 320 k-points) on 4 vCPUs (AMD EPYC), summing to 27 s.", "BoltzTraP2, band interpolation and Boltzmann transport, 2 runs (4 atoms, 3 bands): 7 s (150 irreducible k-points) and 7 s (389 irreducible k-points) on 4 vCPUs (Intel Xeon).", "Together these used 2.7 vCPU-minutes."]}}